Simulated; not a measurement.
{"property": "core-level binding energies and their shifts (XPS)", "surface": "bare amorphous InGaZnO₄", "species": "InCl3 (indium trichloride), adsorbed whole. Its In is bonded to 2 O of the surface; 1 of its Cl is bonded to 1 Zn of the surface; 1 of its Cl is bonded to 1 In of the surface.", "structure_from": "r²SCAN+rVV10 in our DFT code relaxed it, after a search with a learned potential. It's the lowest structure found in which the adsorbate stays whole, and its reactions, which may lead lower, weren't searched for. In that functional it lies at -3.55 eV from the clean slab and the free adsorbate.", "series": ["Core levels after adsorption of compounds of In on bare amorphous InGaZnO₄, changing the ligands", "Core levels after adsorption of the compounds MCl3 on bare amorphous InGaZnO₄, changing the central atom M"], "slab": "The slab was cut from a glass that the learned potential PET-MAD-S 1.6 quenched from the melt, and that r²SCAN+rVV10 relaxed to zero stress. Its lower part is held, and carries three split water molecules. That potential placed the water, and annealed the slab, and r²SCAN+rVV10 then chose among several forms. Here its cell has 51 O, 12 Zn, 13 In, 12 Ga, 6 H and 3 Cl in all, on 1.16 nm², which makes 0.86 of the added species per nm². This is one patch of 1.2 nm² of one glass, whose sites differ from each other and from other patches'.", "definition": "A binding energy is the energy that takes one electron out of that atom's core shell, with the other electrons relaxed and the nuclei held, as in the main line of an X-ray photoelectron spectrum (XPS). It counts from the clean face's vacuum level, with the substrate's own lines held where they are on the clean face, as spectra are aligned in practice. A measured spectrum counts from the sample's Fermi level, and so lies several eV lower, so it's the distances between the lines here, the substrate's included, that compare with one. A shift is this line less the other, so that a positive one is a higher binding energy. Its initial-state part is the change in the depth of the shell's Kohn–Sham level without a hole, and its final-state part is the rest, which is negative where the hole is better screened. Satellites, multiplets and vibrations are left out.", "method": "Plane-wave PAW DFT in VASP 6.6.1, in r²SCAN, HSE06 and PBEsol, all on that one structure, with a cutoff of 450 eV, real-space projectors, Gaussian smearing of 0.05 eV, the Γ point, and the Coulomb kernel cut off across the vacuum. The PAW files are O, Zn, In_d, Ga_d, H and Cl_GW. Each energy is the difference of two self-consistent total energies, with and without the hole (ΔSCF). The hole is spherical and has no spin, and the rest of the core is frozen. The runs have no spin. The electron leaves the slab. Our own classical correction turns the thin slab, with a hole in every cell, into a thick solid with one hole. It treats the hole as a charge in a layered dielectric (after Komsa and Pasquarello, Phys. Rev. Lett. 110, 095505, 2013), whose permittivity is the slab's own answer to a field in r²SCAN. With a hole the bands' fillings are held, with few or no empty bands, so VASP's warnings of too few bands and of their order are expected. The energy is minimised until a step gains under 3 meV, or for at most 16 steps (twice, if those still gain over 30), in PBEsol from the ground state's orbitals, and then in each other functional from the last one's. That aims at the state which grows out of the ground state, though where the hole pulls an empty level down, electrons can drift into it. Charges are Bader's, from critic2, and count the hole's own. They're only a rough guide to a shift, since a hole makes its atom's basin swell, and the border between two atoms of one element moves easily. So a species' gain of Bader electrons overstates what the hole draws from the slab, most of all where its atom is bonded to the surface. A bond here is a distance within about 0.4 Å of the sum of two covalent radii.", "scale": "The calculation gives only differences, so each functional is made to match one measured line of each element, which no shift depends on: In 3d5/2 at 443.9 eV from the Fermi level in indium (as given by the X-Ray Data Booklet), with HSE06 made to match r²SCAN on InMe3 gas instead; Cl 2p3/2 at 207.39 eV in HCl gas (as given by Beach, 1985); Zn 2p3/2 at 1021.8 eV from the Fermi level in zinc (as given by the X-Ray Data Booklet), with HSE06 made to match r²SCAN on ZnMe2 gas instead; O 1s at 539.9 eV in H2O gas (as given by Ozaki et al., 2016); Ga 2p3/2 at 1116.4 eV from the Fermi level in gallium (as given by the X-Ray Data Booklet), with HSE06 made to match r²SCAN on GaMe3 gas instead. ", "known_errors": "Our lab check was on OH, water and small molecules on oxides, half of them on TiO₂. r²SCAN missed 14 measured shifts between two lines of one element in one sample by 0.30 eV on average, or 11% of their mean size (HSE06 by 0.31 eV and PBEsol by 0.29 eV), and by 1.1 at most, and had the right sign in 14 of the 14 of 0.2 eV or more. It missed 4 distances between lines of unlike elements by 0.34 eV on average, or 0.16% (HSE06 by 0.26 eV and PBEsol by 0.53 eV), and by 0.5 at most. That met our own marks. It had no case like this one, with such a species on this sort of substrate, so these values' errors may be larger. The scale of In, Zn and Ga is set in a metallic crystal, and carries over to other materials less well. On such scales r²SCAN's binding energies of gases were off from measurements by -0.1 to +0.1 eV for Sn, -1.2 to -0.3 eV for Ti, -1.1 to -0.3 eV for Cr, +0.3 to +0.4 eV for Fe and +0.2 to +0.9 eV for Co (at most 0.3%), and no other element was tested. A distance between such a line and another element's has that error too, and shifts between like compounds should be surer. On the molecules by which we chose the PAW files, r²SCAN's shifts differed on average from those of all-electron PySCF, whose whole core relaxes, by 0.04 eV for In (2%; 3 molecules; 0.08 eV in the final-state part alone), 0.09 eV for Cl (3%; 7 molecules; 0.03 eV in the final-state part alone), 0.14 eV for Zn (6%; 3 molecules; 0.29 eV in the final-state part alone), 0.03 eV for O (2%; 8 molecules; 0.05 eV in the final-state part alone) and 0.04 eV for Ga (2%; 4 molecules; 0.29 eV in the final-state part alone). In tests on a few insulators and semiconductors, a line moved by 0.03 eV on average and 0.16 at most with the holes twice as far apart, at the same coverage (21 holes, in PBEsol); by 0.03 eV on average and 0.10 at most with a thicker slab (9 holes, in PBEsol); by 0.01 eV on average and 0.08 at most with a finer k-mesh (15 holes, in PBEsol); by 0.03 eV on average and 0.13 at most with a cutoff of 600 eV and exact projectors (9 holes, in r²SCAN). Between our thin slabs of one compound, the distance of the substrate's own lines from each other varies by up to about 0.4 eV (0.7 in SrTiO₃). No shift of a surface species from a free molecule was checked against measurements, and such a one also has the error of the face's vacuum level. The lines are for this coverage, and include the field of the species in the other cells. In three PBEsol tests outside metals, a quarter of the coverage moved a line by 0.14 to 0.37 eV, or 14 to 27% of the species' change to the vacuum level. A line also depends on its structure: bonds 0.02 Å shorter moved one molecule's Hf 4f by 0.22 eV.", "substrate": {"about": "Its own lines are of a hole on one atom near the clean slab's middle, which is only 5 Å under its outermost atoms, moved by their initial-state shifts to the mean of that element's atoms there.", "binding_energy_eV": {"In 3d5/2": {"r²SCAN": 450.38, "HSE06": 450.5, "PBEsol": 450.19}, "Ga 2p3/2": {"r²SCAN": 1123.01, "HSE06": 1123.15, "PBEsol": 1122.76}, "Zn 2p3/2": {"r²SCAN": 1027.16, "HSE06": 1027.3, "PBEsol": 1027.0}, "O 1s": {"r²SCAN": 536.04, "HSE06": 536.05, "PBEsol": 536.09}}, "standard_deviation_of_those_atoms'_levels_in_r²SCAN_eV": {"In": 0.25, "Ga": 0.2, "Zn": 0.23, "O": 0.27}, "electronic_permittivity_in_the_slab's_middle_in_r²SCAN": 4.2, "change_of_the_vacuum_level_from_the_clean_face's_in_r²SCAN_eV": 0.33}, "lines": [{"line": "In 3d5/2", "atom": "In1", "which_is": "In in InCl3, bonded to 3 Cl, and to 2 O of the surface", "atoms_like_it_with_itself": 1, "bond_lengths_ang": {"Cl": [2.34, 2.5, 2.56], "surface O": [2.11, 2.21]}, "height_over_the_clean_face's_outermost_heavy_atom_ang": 0.3, "binding_energy_eV": {"r²SCAN": 451.21, "HSE06": 451.28, "PBEsol": 451.0}, "shifts": [{"from": "the substrate's own line", "eV": {"r²SCAN": 0.83, "HSE06": 0.78, "PBEsol": 0.8}, "initial-state_part_in_r²SCAN_eV": 0.72, "final-state_part_in_r²SCAN_eV": 0.11}, {"from": "free InCl3's In bonded to 3 Cl", "eV": {"r²SCAN": -2.08, "HSE06": -2.05, "PBEsol": -2.16}, "initial-state_part_in_r²SCAN_eV": -0.8, "final-state_part_in_r²SCAN_eV": -1.28}], "in_r²SCAN": {"bader_charge_without_and_with_the_hole_e": [1.77, 2.15], "species'_gain_of_bader_electrons_with_the_hole": 0.28, "correction_for_the_hole's_images_already_included_eV": 2.83}}, {"line": "Cl 2p3/2", "atom": "Cl2", "which_is": "Cl in InCl3, bonded to In, and to Zn of the surface", "atoms_like_it_with_itself": 1, "bond_lengths_ang": {"In": [2.56], "surface Zn": [2.28]}, "height_over_the_clean_face's_outermost_heavy_atom_ang": 0.5, "binding_energy_eV": {"r²SCAN": 204.75, "HSE06": 204.78, "PBEsol": 204.7}, "shifts": [{"from": "free InCl3's Cl bonded to In", "eV": {"r²SCAN": -1.17, "HSE06": -1.14, "PBEsol": -1.26}, "initial-state_part_in_r²SCAN_eV": 0.16, "final-state_part_in_r²SCAN_eV": -1.33}], "in_r²SCAN": {"bader_charge_without_and_with_the_hole_e": [-0.6, 0.06], "species'_gain_of_bader_electrons_with_the_hole": 0.25, "correction_for_the_hole's_images_already_included_eV": 2.83}}, {"line": "Cl 2p3/2", "atom": "Cl3", "which_is": "Cl in InCl3, bonded to In, and to In of the surface", "atoms_like_it_with_itself": 1, "bond_lengths_ang": {"In": [2.5], "surface In": [2.63]}, "height_over_the_clean_face's_outermost_heavy_atom_ang": 0.9, "binding_energy_eV": {"r²SCAN": 204.61, "HSE06": 204.66, "PBEsol": 204.57}, "shifts": [{"from": "free InCl3's Cl bonded to In", "eV": {"r²SCAN": -1.31, "HSE06": -1.27, "PBEsol": -1.39}, "initial-state_part_in_r²SCAN_eV": 0.03, "final-state_part_in_r²SCAN_eV": -1.34}], "in_r²SCAN": {"bader_charge_without_and_with_the_hole_e": [-0.59, 0.07], "species'_gain_of_bader_electrons_with_the_hole": 0.25, "correction_for_the_hole's_images_already_included_eV": 2.88}}, {"line": "Cl 2p3/2", "atom": "Cl4", "which_is": "Cl in InCl3, bonded to In", "atoms_like_it_with_itself": 1, "bond_lengths_ang": {"In": [2.34]}, "height_over_the_clean_face's_outermost_heavy_atom_ang": 1.2, "binding_energy_eV": {"r²SCAN": 204.17, "HSE06": 204.2, "PBEsol": 204.15}, "shifts": [{"from": "free InCl3's Cl bonded to In", "eV": {"r²SCAN": -1.76, "HSE06": -1.72, "PBEsol": -1.81}, "initial-state_part_in_r²SCAN_eV": -0.65, "final-state_part_in_r²SCAN_eV": -1.11}], "in_r²SCAN": {"bader_charge_without_and_with_the_hole_e": [-0.58, 0.11], "species'_gain_of_bader_electrons_with_the_hole": 0.2, "correction_for_the_hole's_images_already_included_eV": 2.96}}, {"line": "Zn 2p3/2", "atom": "Zn5", "which_is": "surface Zn bonded to 3 O, and to Cl of the species", "atoms_like_it_with_itself": 1, "bond_lengths_ang": {"O": [1.91, 1.98, 2.01], "species Cl": [2.28]}, "height_over_the_clean_face's_outermost_heavy_atom_ang": -1.7, "binding_energy_eV": {"r²SCAN": 1027.65, "HSE06": 1027.79, "PBEsol": 1027.48}, "shifts": [{"from": "the substrate's own line", "eV": {"r²SCAN": 0.5, "HSE06": 0.49, "PBEsol": 0.48}, "initial-state_part_in_r²SCAN_eV": 0.47, "final-state_part_in_r²SCAN_eV": 0.03}], "in_r²SCAN": {"bader_charge_without_and_with_the_hole_e": [1.25, 1.83], "correction_for_the_hole's_images_already_included_eV": 2.62}}, {"line": "In 3d5/2", "atom": "In6", "which_is": "surface In bonded to 4 O, and to Cl of the species", "atoms_like_it_with_itself": 1, "bond_lengths_ang": {"O": [1.96, 2.08, 2.08, 2.4], "species Cl": [2.63]}, "height_over_the_clean_face's_outermost_heavy_atom_ang": -1.0, "binding_energy_eV": {"r²SCAN": 450.43, "HSE06": 450.51, "PBEsol": 450.28}, "shifts": [{"from": "the substrate's own line", "eV": {"r²SCAN": 0.05, "HSE06": 0.01, "PBEsol": 0.09}, "initial-state_part_in_r²SCAN_eV": -0.06, "final-state_part_in_r²SCAN_eV": 0.11}], "in_r²SCAN": {"bader_charge_without_and_with_the_hole_e": [1.84, 2.26], "correction_for_the_hole's_images_already_included_eV": 2.67}}, {"line": "O 1s", "atom": "O7", "which_is": "surface O bonded to Ga, Zn and In, and to In of the species", "atoms_like_it_with_itself": 1, "bond_lengths_ang": {"Ga": [1.89], "Zn": [2.01], "In": [2.33], "species In": [2.21]}, "height_over_the_clean_face's_outermost_heavy_atom_ang": -1.8, "binding_energy_eV": {"r²SCAN": 536.49, "HSE06": 536.5, "PBEsol": 536.55}, "shifts": [{"from": "the substrate's own line", "eV": {"r²SCAN": 0.46, "HSE06": 0.46, "PBEsol": 0.46}, "initial-state_part_in_r²SCAN_eV": 0.53, "final-state_part_in_r²SCAN_eV": -0.07}], "in_r²SCAN": {"bader_charge_without_and_with_the_hole_e": [-1.29, -0.81], "correction_for_the_hole's_images_already_included_eV": 2.62}}, {"line": "O 1s", "atom": "O8", "which_is": "surface O bonded to Ga and In, and to In of the species", "atoms_like_it_with_itself": 1, "bond_lengths_ang": {"Ga": [1.81], "In": [2.08], "species In": [2.11]}, "height_over_the_clean_face's_outermost_heavy_atom_ang": -0.2, "binding_energy_eV": {"r²SCAN": 536.23, "HSE06": 536.25, "PBEsol": 536.33}, "shifts": [{"from": "the substrate's own line", "eV": {"r²SCAN": 0.2, "HSE06": 0.21, "PBEsol": 0.24}, "initial-state_part_in_r²SCAN_eV": 0.02, "final-state_part_in_r²SCAN_eV": 0.18}], "in_r²SCAN": {"bader_charge_without_and_with_the_hole_e": [-1.24, -0.77], "correction_for_the_hole's_images_already_included_eV": 2.74}}], "agreement_of_the_functionals": {"shifts_whose_sign_they_agree_on": 8, "shifts_whose_sign_they_disagree_on": 0, "other_shifts_within_0.1_eV_of_zero_in_one_or_more": 1, "their_mean_span": "0.07 eV, or 7% of the shifts' mean size"}, "clean_face's_top_atoms'_binding_energies_in_r²SCAN_eV": ["Zn bonded to 3 O, 3.0 Å deep: 1027.48", "Zn bonded to 3 O, 1.9 Å deep: 1028.13", "O bonded to Ga and In, 0.0 Å deep: 535.19", "In bonded to 4 O, 1.1 Å deep: 450.23", "O bonded to 2 Ga and Zn, 3.1 Å deep: 536.43", "O bonded to Zn and 2 Ga, 0.9 Å deep: 537.14", "O bonded to Ga, Zn and In, 2.0 Å deep: 536.06", "O bonded to Ga, Zn and In, 2.1 Å deep: 536.50", "O bonded to 3 Ga, 2.8 Å deep: 535.98", "O bonded to 3 Ga, 1.5 Å deep: 537.15", "O bonded to 2 Ga, 0.4 Å deep: 535.70"], "structure": {"about": "In Å, with z along the outward normal. The atoms with lines are numbered, and the rest of the species and the slab's nearest atoms follow.", "cell_ang": [[10.829, 0.0, 0.0], [0.318, 10.751, 0.0], [0.0, 0.0, 23.0]], "atoms": ["In1 0.00 0.00 0.00", "Cl2 -0.63 -2.48 0.18", "Cl3 2.30 -0.78 0.59", "Cl4 -1.93 0.96 0.91", "Zn5 -1.11 -2.10 -2.02", "In6 2.81 0.91 -1.35", "O7 -0.71 -0.13 -2.09", "O8 1.10 1.73 -0.48", "Ga 0.68 3.02 -1.68", "Ga -1.84 1.31 -2.57", "O -2.96 -2.22 -2.48", "O 4.69 1.45 -1.25", "O 0.30 -3.23 -2.84", "O 2.04 -0.55 -2.62", "In 0.57 -0.08 -4.03", "O 2.04 2.62 -2.85", "O -1.05 1.28 -4.29", "Ga -3.41 -3.96 -2.13", "O -1.21 2.91 -1.94", "Ga 5.46 1.26 -2.83", "O -3.55 0.80 -2.74", "Ga -0.18 -3.59 -4.60", "O 0.37 4.77 -1.20", "O -2.05 -4.99 -3.10", "O -0.12 -1.79 -5.13", "Zn 1.54 6.08 -1.75", "In -3.73 -0.93 -3.99", "Zn 2.32 -2.40 -2.63", "O 5.06 -0.37 -3.74"]}, "run_times": ["the ground state of a slab in VASP, in PBEsol and then r²SCAN and then HSE06, with its answer to a field (97 atoms): 1,478 s on 16 vCPUs (AMD EPYC).", "a core hole of a slab in VASP, in PBEsol and then r²SCAN and then HSE06, 8 runs (97 atoms): 684 to 1,365 s each on 16 vCPUs (AMD EPYC, Intel Xeon)."]}